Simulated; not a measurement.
{"step": "TiCpCl3* → TiCl3* + (Cp)*", "abbreviations": {"Cp": "cyclopentadienyl, C5H5"}, "face": "Al₃Ti(110)", "about": "Part of a network of reactions for the thermal atomic layer deposition of Al3Ti on itself. The slab was cut from the crystal at rev-vdW-DF2's lattice (a = 3.833, c = 8.610 Å), and is 8.1 Å thick, with its lowest 57% of atoms held and Al outermost. In rev-vdW-DF2 it had the lowest surface energy of 23 endings of 9 low-index faces that aren't polar, each in its smallest cell, at chemical potentials midway between those of the film's equilibria with its two neighbouring solids. In rev-vdW-DF2's tests of this slab with Cl, CO and an adatom, a finer k-mesh than the energies' moved an energy of adsorption by up to 0.03 eV (1.9%), a wider cell (where the site was the same) by 0.007 eV (0.5%), and more held layers by 0.07 eV (4.5%), where the percentages are of those energies' mean size.", "method": "Plane-wave PAW DFT in our DFT code. rev-vdW-DF2 made the structures and vibrations, from starts that learned potentials proposed, and r²SCAN+rVV10, optB88-vdW and RPBE are single points on those structures. optB88-vdW is close kin to rev-vdW-DF2, so their agreement shows little, and RPBE has no dispersion, so it binds large fragments too weakly. A star marks what is adsorbed. Each fragment is alone in its cell on a clean face, where a film that grows is crowded and rough. Energies are electronic, with no zero-point energy unless they say so. The slab is Al66Ti18, with its lowest 48 atoms held, in a cell of 1.40 nm² by 27.5 Å, with a dipole correction. Its k-mesh is 2×2 shifted for structures and 3×3 shifted for energies, which are extrapolated from a Gaussian smearing of 0.2 eV. Each energy had a search for lower electronic states. rev-vdW-DF2's also tested for a magnet, and the other methods have spin only where it found one. Wavenumbers are with the slab held still, so by the reduced mass the stretch of a bond to one of its atoms is too low, by up to about half where that atom is much the lighter. Reactants and products are each at their lowest found, and apart, from runs that aren't among those timed here. For a metal complex that any cycle doses, a whole silane, H2, O2, O3 and N2O, that is only among the forms in which it lands from the gas. Free molecules and solids were relaxed in rev-vdW-DF2 too, in cells and meshes of their own, and each method has one cutoff for them and the slab. Atoms count as bonded within 1.22 times the sum of their covalent radii plus 0.1 Å, and hollows of different stacking aren't told apart.", "search": "The learned potential PET-MAD began 64 scans, and refined the lowest. Another learned potential climbed from 32 copies of the lowest tops. DFT tried 1 of the lowest paths, and a lower one may exist. Moves between sites and conformers are taken to be faster than the step. One calculator jumped between all these structures, which is the likely cause of any warning on its trajectory's energy.", "known_errors": ["Against 15 barriers of small molecules on Ru, Rh, Ir and NiAl, derived from measurements (three are those of functionals that match molecular beams, one of them RPBE), the mean absolute error was 0.41 eV (46% of the mean size) in rev-vdW-DF2, 0.50 (55%) in r²SCAN+rVV10, 0.35 (39%) in optB88-vdW and 0.16 (18%) in RPBE. On average rev-vdW-DF2 put the 7 from the gas 0.56 eV (77%) too low, the 5 splittings on the surface 0.29 eV (31%) too low and the 3 recombinations 0.28 eV (22%) too high. In rev-vdW-DF2, 29 differences between them of over 0.2 eV (0.87 on average) were 58% off, and 86% had the right sign. So rev-vdW-DF2 missed our pass mark (0.2 eV and 25%, with differences under 50% off and 85% right in sign). RPBE met it. Trends between faces are barely tested. No measured case had a halogen, a precursor or a large ligand, or was on Mo or a silicide.", "In all 26 whole reactions that were checked against tabulated enthalpies (of metal halides, carbonyls and RuO₄), all four methods put the way from the gaseous precursor to the film too far uphill, by a mean 1.6 to 1.9 eV a molecule (47% to 57% of the mean size). Their spread doesn't show this error, and how it's shared among the steps is unknown.", "A random 162 steps were searched again on PET-MAD alone, about three times as hard and from another seed. In rev-vdW-DF2 its top was over 0.1 eV lower (about 14% of a typical barrier) in 24, and that much higher in 11. Only 10 of the lower ones were converged saddles that lead to the products, and those were at most 0.5 eV lower.", "As a test of the program alone, VASP made r²SCAN+rVV10 single points on the same structures for 1099 steps of smaller fragments without spin. Its barriers differed from our DFT code's by a mean 0.004 eV (0.6% of their mean size), and by at most 0.03."], "outcome": "On the lowest proposed path DFT couldn't converge this step's saddle, so the barrier is only an estimate, which may be too high or too low. The top is no stationary point: DFT relaxed it with its reacting coordinates held where PET-MAD's path was highest, and with springs on any other bond within the adsorbate that was about to part. Its distances from the slab were held too, as a first relaxation slid away from that point or was otherwise unsound. ", "reaction_energy_eV": {"rev-vdW-DF2": -0.35, "r²SCAN+rVV10": -0.23, "optB88-vdW": -0.25, "RPBE": 0.08, "range": "0.43 eV, 189% of their mean size (0.12 eV without RPBE)", "signs": "differ, but only by RPBE's"}, "in_rev-vdW-DF2": {"apart": {"TiCpCl3*": "Cl to 1 Al (×2)", "TiCl3*": "Ti to 4 Al and 1 Ti; Cl to 1 Al (×3)", "(Cp)*": "C to 1 Al (×2)"}, "at_the_top": {"bonds_to_the_slab_Å": {"Ti1–Ti(s)": [2.71], "Ti1–Al(s)": [2.77, 2.88, 2.98, 3.13], "C6–Al(s)": [2.17], "Cl12–Al(s)": [2.32], "Cl13–Al(s)": [2.36], "Cl14–Al(s)": [2.42]}, "own_bonds_Å": {"C2–C4": 1.39, "C4–C6": 1.45, "C6–C8": 1.46, "C2–C10": 1.43, "C8–C10": 1.4, "Ti1–Cl12": 2.45, "Ti1–Cl13": 2.4, "Ti1–Cl14": 2.43}, "bader_charge_e": -1.8, "bader_charges_e": {"Ti1": 1.15, "C2": -0.03, "C4": -0.07, "C6": -0.48, "C8": -0.15, "C10": -0.1, "Cl12": -0.76, "Cl13": -0.76, "Cl14": -0.77}, "work_function_eV": {"clean": 4.3, "with_it": 4.49}, "d_band_centre_of_the_bonded_atoms_when_clean_eV": 1.23, "moment_of_the_cell_μB": 0.34, "largest_move_of_a_slab_atom_Å": 0.24, "wavenumbers_cm-1": "54i 31 51 66 77 82 107 125 134 149 162 168 184 192 241 254 275 315 570 599 710 742 766 813 817 841 887 981 991 1047 1061 1107 1231 1293 1352 1396 1460 3019 3095 3104 3123 3136", "structure_Å": "Ti1 0.00 0.00 1.48; C2 -2.42 -1.51 3.88; H3 -2.77 -0.77 4.60; C4 -3.21 -2.17 2.96; H5 -4.29 -2.06 2.85; C6 -2.37 -3.04 2.16; H7 -2.73 -4.01 1.80; C8 -1.03 -2.89 2.70; H9 -0.19 -3.53 2.45; C10 -1.07 -1.94 3.72; H11 -0.22 -1.62 4.33; Cl12 1.36 1.84 2.36; Cl13 -1.88 1.24 2.30; Cl14 1.81 -1.44 2.22; Ti(s) -0.27 -0.11 -1.21; Al(s) -1.72 -2.30 0.23; Al(s) 1.12 2.11 0.06; Al(s) 1.08 -2.28 0.08; Al(s) -1.68 2.03 0.08"}}, "notes": ["TiCpCl3* is taken as it lands from the gas, with no full bond from its Ti to the slab. A form with one may be much lower, and may be the one in which it lands on another face."], "doubts": ["Some of these results are doubtful; see the notes after them."], "notes_on_the_results": {"doubts": ["TiCpCl3* has a moment in r²SCAN+rVV10 that differs from rev-vdW-DF2's by over 2 μB, so that energy may include the slab's own magnetism.", "TiCl3* has a moment in r²SCAN+rVV10 that differs from rev-vdW-DF2's by over 2 μB, so that energy may include the slab's own magnetism.", "The top has a moment in r²SCAN+rVV10 that differs from rev-vdW-DF2's by over 2 μB, so that energy may include the slab's own magnetism."]}, "run_times": ["a search for a fragment's poses with the learned potential PET-MAD (98 atoms): 446 s on 16 vCPUs (AMD EPYC).", "a search for a step's saddles with the learned potential PET-MAD (98 atoms): 4,908 s on 16 vCPUs (Intel Xeon).", "rev-vdW-DF2 search for a saddle and its ends in our DFT code, with the learned potential PET-MAD choosing the steps (98 atoms): 20,842 s on 16 vCPUs (Intel Xeon).", "rev-vdW-DF2 relaxation of a slab in our DFT code (84 atoms): 22 s on 16 vCPUs (AMD EPYC).", "rev-vdW-DF2 single point on a slab in our DFT code, with a search for lower electronic states, 3 runs (84 to 98 atoms): 15 to 843 s each on 16 vCPUs (AMD EPYC, Intel Xeon).", "r²SCAN+rVV10 single point on a slab in our DFT code, with a search for lower electronic states, 2 runs (84 to 98 atoms): 85 to 1,481 s each on 16 vCPUs (AMD EPYC).", "optB88-vdW single point on a slab in our DFT code, with a search for lower electronic states, 2 runs (84 to 98 atoms): 29 to 539 s each on 16 vCPUs (AMD EPYC, Intel Xeon).", "RPBE single point on a slab in our DFT code, with a search for lower electronic states, 2 runs (84 to 98 atoms): 21 to 472 s each on 16 vCPUs (AMD EPYC, Intel Xeon).", "searches for saddles and their ends with a learned potential, and not DFT (98 atoms): 56 s on one shared H100.", "rev-vdW-DF2 relaxation of a held top in our DFT code, with the learned potential PET-MAD choosing the steps (98 atoms): 92 s on 16 vCPUs (AMD EPYC).", "rev-vdW-DF2 force constants of an adsorbate by finite differences in our DFT code, 3 runs (98 atoms): 482 to 1,128 s each on 16 vCPUs (AMD EPYC, Intel Xeon)."]}